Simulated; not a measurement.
{"series": "CCHCHCHCC* → CHCHCHC* + C2*, on the clean faces of conductors", "what_changes": "the face", "about": "These values are gathered from the members' own records, and the series may have further members that aren't given here. A pair of members is compared in the methods that have both. The methods disagree on it if two put it in opposite orders, each by more than any stated margin, and it's otherwise too close to tell if one is within that margin. Signs are counted likewise. A percentage is null where the mean size is within the margin. Agreement between methods doesn't show that they're right.", "quantities": [{"quantity": "the reaction's energy, in eV", "methods_and_checks": ["Plane-wave PAW DFT. rev-vdW-DF2 made the structures and vibrations, from starts that learned potentials proposed, and r²SCAN+rVV10, optB88-vdW and RPBE are single points on those structures. optB88-vdW is close kin to rev-vdW-DF2, so their agreement shows little, and RPBE has no dispersion, so it binds large fragments too weakly. A star marks what is adsorbed. Each fragment is alone in its cell on a clean face, where a film that grows is crowded and rough. Energies are electronic, with no zero-point energy unless they say so. Against 9 binding energies of H, O and small molecules on Ru, Rh and Ir, derived from measurements, the mean absolute error was 0.33 eV (29% of the mean size) in rev-vdW-DF2, 0.49 (43%) in r²SCAN+rVV10, 0.33 (29%) in optB88-vdW and 0.29 (25%) in RPBE. In rev-vdW-DF2, all of them were too strong. RPBE's error is mostly that of NH₃ and two alkanes, which it binds too weakly or not at all. In rev-vdW-DF2, 7 differences between them of over 0.2 eV (0.61 on average) were 25% off, and 100% had the right sign. So rev-vdW-DF2 missed our pass mark (0.2 eV and 25%, with differences under 50% off and 85% right in sign). Trends between faces are barely tested. No measured case had a halogen, a precursor or a large ligand, or was on Mo or a compound."], "members": [{"member": "Al₃Ti(110)", "rev-vdW-DF2": -0.04, "r²SCAN+rVV10": -0.06, "optB88-vdW": -0.13, "RPBE": -0.18}, {"member": "RuAl(100)", "rev-vdW-DF2": 0.65, "r²SCAN+rVV10": 0.59, "optB88-vdW": 0.52, "RPBE": 0.39}, {"member": "TiSi(210)", "rev-vdW-DF2": 0.07, "r²SCAN+rVV10": 0.02, "optB88-vdW": 0.14, "RPBE": 0.21}, {"member": "tetragonal WSi₂(112)", "rev-vdW-DF2": 0.81, "r²SCAN+rVV10": 0.79, "optB88-vdW": 0.8, "RPBE": 0.83}], "agreement": {"margin": 0.05, "all methods but RPBE": {"on_each_member's_sign": {"agree": 2, "disagree": 0, "too_close_to_tell": 2}, "on_each_pair's_order": {"agree": 6, "disagree": 0}}, "all methods": {"on_each_member's_sign": {"agree": 2, "disagree": 0, "too_close_to_tell": 2}, "on_each_pair's_order": {"agree": 6, "disagree": 0}}, "r²SCAN+rVV10 against rev-vdW-DF2": {"on_each_member's_sign": {"agree": 2, "disagree": 0, "too_close_to_tell": 2}, "on_each_pair's_order": {"agree": 6, "disagree": 0}, "mean_difference": -0.0375, "mean_absolute_difference_as_percent_of_the_mean_size": 9.6, "mean_absolute_difference_in_changes_between_members_as_percent_of_their_mean_size": 4.8}, "optB88-vdW against rev-vdW-DF2": {"on_each_member's_sign": {"agree": 3, "disagree": 0, "too_close_to_tell": 1}, "on_each_pair's_order": {"agree": 6, "disagree": 0}, "mean_difference": -0.04, "mean_absolute_difference_as_percent_of_the_mean_size": 19.1, "mean_absolute_difference_in_changes_between_members_as_percent_of_their_mean_size": 21.7}, "RPBE against rev-vdW-DF2": {"on_each_member's_sign": {"agree": 3, "disagree": 0, "too_close_to_tell": 1}, "on_each_pair's_order": {"agree": 6, "disagree": 0}, "mean_difference": -0.06, "mean_absolute_difference_as_percent_of_the_mean_size": 35.7, "mean_absolute_difference_in_changes_between_members_as_percent_of_their_mean_size": 43.5}}}, {"quantity": "the barrier, as the rise from the reactants to the highest of them, the top and the products, in eV", "methods_and_checks": ["Plane-wave PAW DFT. rev-vdW-DF2 made the structures and vibrations, from starts that learned potentials proposed, and r²SCAN+rVV10, optB88-vdW and RPBE are single points on those structures. optB88-vdW is close kin to rev-vdW-DF2, so their agreement shows little, and RPBE has no dispersion, so it binds large fragments too weakly. A star marks what is adsorbed. Each fragment is alone in its cell on a clean face, where a film that grows is crowded and rough. Energies are electronic, with no zero-point energy unless they say so. Against 15 barriers of small molecules on Ru, Rh, Ir and NiAl, derived from measurements (three are those of functionals that match molecular beams, one of them RPBE), the mean absolute error was 0.41 eV (46% of the mean size) in rev-vdW-DF2, 0.50 (55%) in r²SCAN+rVV10, 0.35 (39%) in optB88-vdW and 0.16 (18%) in RPBE. On average rev-vdW-DF2 put the 7 from the gas 0.56 eV (77%) too low, the 5 splittings on the surface 0.29 eV (31%) too low and the 3 recombinations 0.28 eV (22%) too high. In rev-vdW-DF2, 29 differences between them of over 0.2 eV (0.87 on average) were 58% off, and 86% had the right sign. So rev-vdW-DF2 missed our pass mark (0.2 eV and 25%, with differences under 50% off and 85% right in sign). RPBE met it. Trends between faces are barely tested. No measured case had a halogen, a precursor or a large ligand, or was on Mo or a silicide."], "members": [{"member": "Al₃Ti(110)", "rev-vdW-DF2": 1.01, "r²SCAN+rVV10": 1.03, "optB88-vdW": 0.95, "RPBE": 0.99}, {"member": "RuAl(100)", "rev-vdW-DF2": 0.86, "r²SCAN+rVV10": 0.83, "optB88-vdW": 0.76, "RPBE": 0.77}, {"member": "TiSi(210)", "rev-vdW-DF2": 1.58, "r²SCAN+rVV10": 1.65, "optB88-vdW": 1.67, "RPBE": 1.72}, {"member": "tetragonal WSi₂(112)", "rev-vdW-DF2": 1.79, "r²SCAN+rVV10": 1.9, "optB88-vdW": 1.75, "RPBE": 1.72}], "agreement": {"margin": 0.05, "all methods but RPBE": {"on_each_member's_sign": {"agree": 4, "disagree": 0}, "on_each_pair's_order": {"agree": 6, "disagree": 0}}, "all methods": {"on_each_member's_sign": {"agree": 4, "disagree": 0}, "on_each_pair's_order": {"agree": 5, "disagree": 0, "too_close_to_tell": 1}}, "r²SCAN+rVV10 against rev-vdW-DF2": {"on_each_member's_sign": {"agree": 4, "disagree": 0}, "on_each_pair's_order": {"agree": 6, "disagree": 0}, "mean_difference": 0.0425, "mean_absolute_difference_as_percent_of_the_mean_size": 4.4, "mean_absolute_difference_in_changes_between_members_as_percent_of_their_mean_size": 14.0}, "optB88-vdW against rev-vdW-DF2": {"on_each_member's_sign": {"agree": 4, "disagree": 0}, "on_each_pair's_order": {"agree": 6, "disagree": 0}, "mean_difference": -0.0275, "mean_absolute_difference_as_percent_of_the_mean_size": 5.5, "mean_absolute_difference_in_changes_between_members_as_percent_of_their_mean_size": 17.6}, "RPBE against rev-vdW-DF2": {"on_each_member's_sign": {"agree": 4, "disagree": 0}, "on_each_pair's_order": {"agree": 5, "disagree": 0, "too_close_to_tell": 1}, "mean_difference": -0.01, "mean_absolute_difference_as_percent_of_the_mean_size": 6.1, "mean_absolute_difference_in_changes_between_members_as_percent_of_their_mean_size": 22.0}}}]}